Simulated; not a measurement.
{"property": "binding of a point defect to a dislocation", "host": "Ge", "host_structure": "diamond-cubic", "dislocation": "90° Shockley partial", "burgers_vector": "1/6⟨112⟩, 2.32 Å long", "line": "⟨110⟩", "glide_plane": "{111}", "form": "glide set, with the single-period reconstruction, which in r²SCAN lies 0.05 eV/Å above the lowest form found", "defect": "interstitial Cl", "series": ["Interstitials at the 90° Shockley partial (single period) in Ge, by defect", "Interstitial Cl at the dislocations of Ge, by dislocation", "Interstitial Cl at the 90° Shockley partial (single period) in diamond-cubic elements, by host"], "definition": "The defect's energy in the perfect crystal less that at its best place found at the core, each over the same cell without it, so that a positive value means attraction. The defect is defined by the atoms added and removed, and may take any shape. The main value has the Fermi level at the middle of each method's own gap, and on each side the charge that HSE06 makes stable there, among those found. The cores' own bands keep their filling.", "cell": "A periodic cell of 576 atoms, 16.1 Å long along the line, has two straight dislocations of opposite sign, joined by a ribbon of intrinsic stacking fault. Each lies 20 Å from the nearest other, and the cell was strained to cancel its mean stress, except along the line. One dislocation takes the defect.", "method": "Plane-wave PAW DFT in our DFT code, at 0 K, with no vibrations or spin–orbit coupling. Every run has a cutoff of 330 eV (the middle of its fade, and below the program's default for many elements), with our DFT code's larger frozen core for Ge, and Gaussian smearing of 0.01 eV. r²SCAN relaxed the structures, at its own lattice. The values in HSE06 and a dielectric-dependent r²SCAN hybrid (5.6% exact exchange, which is 1/ε∞ in r²SCAN) are single points on those. Each supercell's energy follows our DFT code's search for lower electronic states, magnetic ones included. The reference is a perfect supercell of 576 atoms with the same length along the line. Forces are under 0.02 eV/Å, at the k-point (¼, ¼, ¼). Charged cells have Kumagai and Oba's correction, with r²SCAN's static permittivity (a mean of 17.7), and the two cells are aligned by the potential at the atoms farthest from the cores. A charge counts only where our own test finds its carriers bound to the defect, and not spread through the cell or along a core. A carrier that only a hybrid's own relaxation would trap is missed.", "search": "At the core the learned potential PET-MAD made 96 relaxations, from unlike hollows and other places and from random leaps. At each charge of the main search another learned potential relaxed 76 starts. DFT relaxed 14 structures: the lowest of those, and at other charges its own lowest. The perfect crystal was searched likewise, with 12 in DFT.", "known_errors": "This kind of calculation missed its small check against measurements. In Si, r²SCAN binds neutral O 44% and neutral B 90% more strongly than measured, and neutral Au 53% more weakly, though measurements average over sites. A weaker check of sites, mostly against images of nitride alloys, passed with 9 of 10: in eight cases in GaN, AlN and diamond (four from one experiment) r²SCAN puts the solute on the observed side of the core, as its size alone would, and in GaN it picks the dislocation that gathers more Al, but not the one that gathers more Mg. Binding energies in other hosts, and the charge levels, are unchecked. In 15 repeats, a cell with 1.8 times the atoms changed r²SCAN's binding by 0.025 eV (3%) on average, and by up to 0.08 eV (20%) for a charged dopant in GaAs. In 5, a longer line changed it by 0.016 eV (1%) on average. In 29 random cases, two searches from different seeds, one twice as wide and neither with exchanges of atoms, gave main values within 0.05 eV in 25. For a vacancy and an interstitial in SiC they differed by 0.6 and 0.7 eV (19 and 66%). In 6 cases the energy at some charge differed by over 0.1 eV, so the other charges and the levels are less sure. On 67 bindings in 14 semiconductors, r²SCAN in VASP differed by 0.024 eV (2%) on average, and at most by 0.18 eV (43%), for Cu in InP. That leaves out five in which VASP ended in another spin state, and those in which it gave no value. In 58 tests of r²SCAN, PBEsol and RPBE on small cells, these settings gave forces within 0.5% of those at 600 eV with the default cores.", "doubts": ["Some of these results are doubtful; see the notes after them."], "charge": {"at_the_core": -1, "in_the_perfect_crystal": 1}, "by_charge": {"+3": {"r²SCAN at the core": "leaves holes in a band", "r²SCAN in the perfect crystal": "not calculated"}, "+1": {"r²SCAN at the core": "2 Ge at 2.29–2.38 Å, 0.0 μB", "r²SCAN in the perfect crystal": "2 Ge at 2.27 Å, 0.0 μB", "binding_eV": {"r²SCAN": 1.45, "HSE06": 1.45}}, "0": {"r²SCAN at the core": "2 Ge at 2.21–2.73 Å, 1.0 μB"}, "−1": {"r²SCAN at the core": "2 Ge at 2.21–2.73 Å, 0.0 μB", "r²SCAN in the perfect crystal": "2 Ge at 2.20–2.74 Å, 0.0 μB, and metastable, as freeing carriers to a band gains 0.51 eV"}}, "charge_levels": {"about": "Transitions between the charges that count, in eV above the perfect crystal's valence edge, so with no shallow, hydrogen-like ones. HSE06 has only the charges that r²SCAN makes stable in or near its gap, at the core or in the crystal. The core's are given only within the window in which the clean core stays neutral, as judged by the clean array's bands and by opening a bond to trap two carriers.", "r²SCAN": {"crystal's_gap": 0.34, "in_the_perfect_crystal": "none found", "window": [0.02, 0.25], "at_the_core": "none found", "binding_eV_with_the_Fermi_level_at_the_window's_ends": [1.51]}, "HSE06": {"crystal's_gap": 0.77, "in_the_perfect_crystal": "none found", "window": [0.04, 0.61], "at_the_core": {"+1/−1": 0.21}, "binding_eV_with_the_Fermi_level_at_the_window's_ends": [1.45]}}, "by_place": {"about": "r²SCAN's binding at each unlike place that it relaxed, with the charge −1 there and in the perfect crystal. It leaves out 1 where the defect didn't hold that charge or the other dislocation changed, which may be lower.", "columns": ["x from the core's middle (Å)", "y", "the clean site's volume (% over the crystal's)", "nearest atoms", "binding (eV)"], "rows": [[-3.1, -0.1, 1.7, "2 Ge at 2.21–2.73 Å"], [3.4, -0.1, 1.0, "2 Ge at 2.21–2.73 Å", 2.42], [-0.8, 0.6, 1.9, "2 Ge at 2.28–2.42 Å", 2.24], [-0.3, 2.3, 4.8, "2 Ge at 2.31–2.33 Å", 2.15], [1.2, 0.4, 2.2, "2 Ge at 2.27–2.38 Å", 2.05]]}, "structures_in_r²SCAN": {"about": "Of the main states. Atoms are given in Å from the guest, with z along the line, and at the core y normal to {111}. The crystal's nearest neighbours are 2.46 Å apart. An interstitial's clean site is the six nearest atoms of the clean cell. A Löwdin charge depends on its basis, and suits only a comparison of the two places.", "clean_core": {"period_ang": 4.02, "in_8.03_ang_of_line": {"rings_of_3_4_5_or_7_atoms": {"5": 2, "7": 6}, "atoms_without_their_four_usual_neighbours": {}}, "shortest_and_longest_bonds_ang": {"Ge–Ge": [2.4, 2.56]}, "least_and_greatest_bond_angle_deg": [96, 134]}, "at_the_core": {"ang_from_the_core's_middle": 3.1, "side": "level with its middle", "clean_site's_Voronoi_volume_percent_over_the_crystal's": 1.7, "electron's_potential_energy_at_the_clean_site_over_the_far_atoms'_eV": -0.01, "nearest_atoms": "2 Ge at 2.21–2.73 Å", "host_atoms_that_moved_over_0.3_bonds": 4, "Lowdin_charge_e": -0.23, "moment_added_to_the_cell_muB": 0.0, "charge_correction_eV": 0.04, "atoms": ["Cl 0.00 0.00 0.00", "Ge -2.12 -0.60 0.10", "Ge 2.69 0.45 0.17", "Ge 2.32 -0.55 -2.18", "Ge 1.72 2.81 0.17", "Ge 2.22 -0.55 2.48", "Ge -2.71 0.44 -2.00", "Ge -2.74 0.45 2.19", "Ge -1.89 -3.00 0.14", "Ge 1.65 -2.91 -1.89", "Ge 0.30 3.55 -1.80", "Ge 1.63 -2.92 2.20", "Ge -2.17 2.86 -1.84", "Ge 0.29 3.57 2.12", "Ge -0.68 -3.65 -1.88", "Ge -2.18 2.87 2.11", "Ge -1.40 -0.39 -3.93", "Ge 1.04 0.36 -4.05", "Ge -0.70 -3.67 2.16", "Ge 0.83 0.37 4.23", "Ge -1.52 -0.39 4.13"]}, "in_the_perfect_crystal": {"nearest_atoms": "2 Ge at 2.27 Å", "host_atoms_that_moved_over_0.3_bonds": 2, "Lowdin_charge_e": -0.06, "moment_added_to_the_cell_muB": 0.0, "charge_correction_eV": 0.04, "atoms": ["Cl 0.00 0.00 0.00", "Ge 0.04 -2.10 0.86", "Ge 0.00 2.10 0.86", "Ge -1.22 2.37 -1.29", "Ge 1.25 -2.37 -1.28", "Ge 0.02 -1.25 -3.14", "Ge 0.01 1.25 -3.14", "Ge -2.40 -2.25 0.87", "Ge 2.43 2.24 0.86", "Ge -3.41 -1.23 -1.15", "Ge -3.43 1.26 -1.14", "Ge 3.44 1.23 -1.15", "Ge -1.21 2.16 2.96", "Ge 3.46 -1.26 -1.14", "Ge 1.24 -2.15 2.96"]}}, "notes_on_the_results": {"doubts": ["With the guest taken out again, with or without one displaced atom put back on its site, the dislocation relaxed up to 0.39 eV below the clean cell in r²SCAN. In every method such a fall is taken off the binding of each state whose core has changed in that way, which the main one's hasn't. A state that is only about halfway there is unsure by the whole fall, and a level includes any difference between its two charges' falls.", "Atoms over two bonds from the defect moved by up to 0.7 Å, so the core has shifted or been rebuilt, and the value holds for one defect in each 16 Å of line.", "Our DFT code warned of gap_may_close in HSE06 and the dielectric-dependent r²SCAN hybrid."]}, "run_times": ["r²SCAN relaxation of the host alone in the dipole's cell, with a search for lower electronic states, in our DFT code (576 atoms): 386 s on 32 vCPUs (AMD EPYC).", "a search of a defect's sites and shapes, with the learned potential PET-MAD, 2 runs (576 atoms): 181 to 456 s each on 16 vCPUs (AMD EPYC, Intel Xeon).", "r²SCAN relaxation of the defect in the dipole's cell, with a search for lower electronic states, in our DFT code, 14 runs (577 atoms): 29 to 89 s each on one H100.", "relaxations with a learned potential, and not DFT, 10 runs (577 atoms): 5 to 23 s each on one shared H100.", "r²SCAN relaxation of the host after the guest has left, in the dipole's cell, with a search for lower electronic states, in our DFT code, 4 runs (576 atoms): 31 to 52 s each on one H100.", "r²SCAN relaxation of the host after the guest has left, in the dipole's cell, with a search for lower electronic states, in our DFT code, 3 runs (576 atoms): 541 to 794 s each on 32 vCPUs (AMD EPYC).", "HSE06 single point of the defect in the dipole's cell, with a search for lower electronic states, in our DFT code, 3 runs (577 atoms): 53 to 58 s each on one H100.", "HSE06 single point of the host alone in the dipole's cell, with a search for lower electronic states, in our DFT code (576 atoms): 48 s on one H200.", "r²SCAN relaxation of carriers that the clean core traps, in the dipole's cell, with a search for lower electronic states, in our DFT code, 2 runs (576 atoms): 402 to 1,248 s each on 32 vCPUs (AMD EPYC).", "dielectric-dependent r²SCAN hybrid single point of the defect in the dipole's cell, with a search for lower electronic states, in our DFT code (577 atoms): 65 s on one H100.", "dielectric-dependent r²SCAN hybrid single point of the host alone in the dipole's cell, with a search for lower electronic states, in our DFT code (576 atoms): 57 s on one H200.", "r²SCAN relaxation of the host alone in the perfect supercell, with a search for lower electronic states, in our DFT code (576 atoms): 359 s on 32 vCPUs (AMD EPYC).", "r²SCAN relaxation of the defect in the perfect supercell, with a search for lower electronic states, in our DFT code, 12 runs (577 atoms): 29 to 58 s each on one H100.", "HSE06 single point of the defect in the perfect supercell, with a search for lower electronic states, in our DFT code, 3 runs (577 atoms): 51 to 59 s each on one H100.", "HSE06 single point of the host alone in the perfect supercell, with a search for lower electronic states, in our DFT code (576 atoms): 46 s on one H200.", "dielectric-dependent r²SCAN hybrid single point of the defect in the perfect supercell, with a search for lower electronic states, in our DFT code (577 atoms): 67 s on one H100.", "dielectric-dependent r²SCAN hybrid single point of the host alone in the perfect supercell, with a search for lower electronic states, in our DFT code (576 atoms): 62 s on one H200."]}